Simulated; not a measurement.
{"formula": "KBaPO4", "space_group": "Pnma", "property": "infrared spectrum", "method": {"name": "r²SCAN, from the harmonic vibrations at Γ and the Born charges", "program": "dft", "known_error": "In our tests of r²SCAN on 200 measured infrared and Raman lines of 41 crystals, half of the frequencies were within 1.6% and nine in ten within 7%, soft ones worst, but no intensity was compared with a measurement."}, "notes": ["By symmetry, the optical modes are 13Ag + 8B1g + 13B2g + 8B3g, seen in Raman spectra alone; 12B1u + 7B2u + 12B3u, seen in infrared spectra alone; and 8Au, seen in neither.", "Only a few kinds of bond are examined in naming a mode's motion, so it may also stretch others.", "The lines are at their harmonic, transverse frequencies. Stability away from Γ wasn't calculated. Intensities are areas, averaged over directions and for a mole of the formula as it's written. A relative one has the largest as 100, and is null where symmetry forbids the line. Brackets give the direction of the field that is absorbed. Only the main shares of the kinetic energy are given.", "The remaining notes are on the crystal's structure and ground state.", "The gap in r²SCAN is typically 20 to 30% too narrow, by our tests."], "values": {"infrared_active_lines": 31, "strongest_line_cm-1": 1015, "its_intensity_km_per_mol": 995, "total_intensity_km_per_mol": 3862, "highest_polar_longitudinal_frequency_cm-1": 1099, "lines": [{"frequency_cm-1": 62, "symmetry": "Ag", "relative_intensity": null, "raman_active": true, "kinetic_energy": "Ba 55%, O 29%"}, {"frequency_cm-1": 68, "symmetry": "B1g", "relative_intensity": null, "raman_active": true, "kinetic_energy": "Ba 80%"}, {"frequency_cm-1": 68, "symmetry": "Au", "relative_intensity": null, "raman_active": false, "kinetic_energy": "Ba 63%, O 26%"}, {"frequency_cm-1": 72, "symmetry": "B3g", "relative_intensity": null, "raman_active": true, "kinetic_energy": "Ba 83%"}, {"frequency_cm-1": 81, "symmetry": "B1u (∥ c)", "relative_intensity": 0, "raman_active": false, "kinetic_energy": "K 72%"}, {"frequency_cm-1": 82, "symmetry": "Ag", "relative_intensity": null, "raman_active": true, "kinetic_energy": "Ba 63%, K 28%"}, {"frequency_cm-1": 91, "symmetry": "B3u (∥ a)", "relative_intensity": 1, "raman_active": false, "kinetic_energy": "K 56%, Ba 43%"}, {"frequency_cm-1": 92, "symmetry": "Au", "relative_intensity": null, "raman_active": false, "kinetic_energy": "O 38%, Ba 28%, K 21%"}, {"frequency_cm-1": 94, "symmetry": "B2g", "relative_intensity": null, "raman_active": true, "kinetic_energy": "K 61%, Ba 30%"}, {"frequency_cm-1": 103, "symmetry": "B3u (∥ a)", "relative_intensity": 0, "raman_active": false, "kinetic_energy": "Ba 64%, K 33%"}, {"frequency_cm-1": 104, "symmetry": "B2u (∥ b)", "relative_intensity": 9, "raman_active": false, "kinetic_energy": "O 77%, Ba 17%", "motion": "turns PO₄ groups"}, {"frequency_cm-1": 105, "symmetry": "B3g", "relative_intensity": null, "raman_active": true, "kinetic_energy": "O 69%, K 23%", "motion": "turns PO₄ groups"}, {"frequency_cm-1": 109, "symmetry": "Ag", "relative_intensity": null, "raman_active": true, "kinetic_energy": "K 69%, Ba 23%"}, {"frequency_cm-1": 111, "symmetry": "B2g", "relative_intensity": null, "raman_active": true, "kinetic_energy": "K 83%"}, {"frequency_cm-1": 114, "symmetry": "B1g", "relative_intensity": null, "raman_active": true, "kinetic_energy": "K 48%, O 34%"}, {"frequency_cm-1": 119, "symmetry": "B1u (∥ c)", "relative_intensity": 0, "raman_active": false, "kinetic_energy": "K 48%, O 22%, Ba 21%"}, {"frequency_cm-1": 119, "symmetry": "Ag", "relative_intensity": null, "raman_active": true, "kinetic_energy": "K 71%, Ba 18%"}, {"frequency_cm-1": 125, "symmetry": "B2g", "relative_intensity": null, "raman_active": true, "kinetic_energy": "Ba 89%"}, {"frequency_cm-1": 125, "symmetry": "B2u (∥ b)", "relative_intensity": 0, "raman_active": false, "kinetic_energy": "O 46%, K 35%, Ba 18%"}, {"frequency_cm-1": 126, "symmetry": "B3g", "relative_intensity": null, "raman_active": true, "kinetic_energy": "O 59%, K 26%"}, {"frequency_cm-1": 128, "symmetry": "B3u (∥ a)", "relative_intensity": 0, "raman_active": false, "kinetic_energy": "K 82%"}, {"frequency_cm-1": 136, "symmetry": "B1g", "relative_intensity": null, "raman_active": true, "kinetic_energy": "O 83%", "motion": "turns PO₄ groups"}, {"frequency_cm-1": 136, "symmetry": "Au", "relative_intensity": null, "raman_active": false, "kinetic_energy": "O 66%, K 28%", "motion": "turns PO₄ groups"}, {"frequency_cm-1": 142, "symmetry": "B1u (∥ c)", "relative_intensity": 10, "raman_active": false, "kinetic_energy": "K 56%, O 32%"}, {"frequency_cm-1": 146, "symmetry": "Au", "relative_intensity": null, "raman_active": false, "kinetic_energy": "O 63%, K 34%", "motion": "turns PO₄ groups"}, {"frequency_cm-1": 148, "symmetry": "B2g", "relative_intensity": null, "raman_active": true, "kinetic_energy": "K 41%, O 27%, Ba 19%"}, {"frequency_cm-1": 148, "symmetry": "Ag", "relative_intensity": null, "raman_active": true, "kinetic_energy": "O 50%, P 18%, Ba 17%", "motion": "shifts PO₄ groups"}, {"frequency_cm-1": 153, "symmetry": "B2u (∥ b)", "relative_intensity": 3, "raman_active": false, "kinetic_energy": "O 57%, K 39%"}, {"frequency_cm-1": 157, "symmetry": "B1u (∥ c)", "relative_intensity": 5, "raman_active": false, "kinetic_energy": "Ba 74%, O 15%"}, {"frequency_cm-1": 158, "symmetry": "B3u (∥ a)", "relative_intensity": 22, "raman_active": false, "kinetic_energy": "O 46%, Ba 30%, P 21%", "motion": "shifts PO₄ groups"}, {"frequency_cm-1": 162, "symmetry": "B1u (∥ c)", "relative_intensity": 10, "raman_active": false, "kinetic_energy": "O 75%, Ba 17%"}, {"frequency_cm-1": 166, "symmetry": "B2g", "relative_intensity": null, "raman_active": true, "kinetic_energy": "O 85%", "motion": "turns PO₄ groups"}, {"frequency_cm-1": 167, "symmetry": "B3g", "relative_intensity": null, "raman_active": true, "kinetic_energy": "K 47%, O 42%"}, {"frequency_cm-1": 168, "symmetry": "B2u (∥ b)", "relative_intensity": 16, "raman_active": false, "kinetic_energy": "O 68%"}, {"frequency_cm-1": 170, "symmetry": "Ag", "relative_intensity": null, "raman_active": true, "kinetic_energy": "O 58%, P 19%, Ba 16%", "motion": "shifts PO₄ groups"}, {"frequency_cm-1": 170, "symmetry": "B3g", "relative_intensity": null, "raman_active": true, "kinetic_energy": "O 89%", "motion": "turns PO₄ groups"}, {"frequency_cm-1": 173, "symmetry": "B1g", "relative_intensity": null, "raman_active": true, "kinetic_energy": "O 48%, K 33%"}, {"frequency_cm-1": 176, "symmetry": "B2g", "relative_intensity": null, "raman_active": true, "kinetic_energy": "O 38%, Ba 35%, P 16%"}, {"frequency_cm-1": 178, "symmetry": "Au", "relative_intensity": null, "raman_active": false, "kinetic_energy": "O 78%"}, {"frequency_cm-1": 180, "symmetry": "Ag", "relative_intensity": null, "raman_active": true, "kinetic_energy": "O 81%", "motion": "turns PO₄ groups"}, {"frequency_cm-1": 181, "symmetry": "B1g", "relative_intensity": null, "raman_active": true, "kinetic_energy": "O 90%", "motion": "turns PO₄ groups"}, {"frequency_cm-1": 183, "symmetry": "B1u (∥ c)", "relative_intensity": 4, "raman_active": false, "kinetic_energy": "O 60%, Ba 26%"}, {"frequency_cm-1": 185, "symmetry": "B3u (∥ a)", "relative_intensity": 0, "raman_active": false, "kinetic_energy": "O 94%", "motion": "turns PO₄ groups"}, {"frequency_cm-1": 202, "symmetry": "B2g", "relative_intensity": null, "raman_active": true, "kinetic_energy": "O 63%, P 31%", "motion": "shifts PO₄ groups"}, {"frequency_cm-1": 211, "symmetry": "B3u (∥ a)", "relative_intensity": 2, "raman_active": false, "kinetic_energy": "O 55%, P 33%", "motion": "shifts PO₄ groups"}, {"frequency_cm-1": 397, "symmetry": "Au", "relative_intensity": null, "raman_active": false, "kinetic_energy": "O 100%", "motion": "bends PO₄ groups"}, {"frequency_cm-1": 400, "symmetry": "B2u (∥ b)", "relative_intensity": 0, "raman_active": false, "kinetic_energy": "O 100%", "motion": "bends PO₄ groups"}, {"frequency_cm-1": 402, "symmetry": "Ag", "relative_intensity": null, "raman_active": true, "kinetic_energy": "O 100%", "motion": "bends PO₄ groups"}, {"frequency_cm-1": 407, "symmetry": "B1g", "relative_intensity": null, "raman_active": true, "kinetic_energy": "O 100%", "motion": "bends PO₄ groups"}, {"frequency_cm-1": 409, "symmetry": "B3u (∥ a)", "relative_intensity": 0, "raman_active": false, "kinetic_energy": "O 99%", "motion": "bends PO₄ groups"}, {"frequency_cm-1": 411, "symmetry": "B3g", "relative_intensity": null, "raman_active": true, "kinetic_energy": "O 100%", "motion": "bends PO₄ groups"}, {"frequency_cm-1": 415, "symmetry": "B2g", "relative_intensity": null, "raman_active": true, "kinetic_energy": "O 100%", "motion": "bends PO₄ groups"}, {"frequency_cm-1": 428, "symmetry": "B1u (∥ c)", "relative_intensity": 0, "raman_active": false, "kinetic_energy": "O 99%", "motion": "bends PO₄ groups"}, {"frequency_cm-1": 550, "symmetry": "B1u (∥ c)", "relative_intensity": 7, "raman_active": false, "kinetic_energy": "O 74%, P 26%", "motion": "bends PO₄ groups"}, {"frequency_cm-1": 553, "symmetry": "B3u (∥ a)", "relative_intensity": 15, "raman_active": false, "kinetic_energy": "O 76%, P 24%", "motion": "bends PO₄ groups"}, {"frequency_cm-1": 553, "symmetry": "Ag", "relative_intensity": null, "raman_active": true, "kinetic_energy": "O 75%, P 25%", "motion": "bends PO₄ groups"}, {"frequency_cm-1": 555, "symmetry": "Au", "relative_intensity": null, "raman_active": false, "kinetic_energy": "O 73%, P 27%", "motion": "bends PO₄ groups"}, {"frequency_cm-1": 557, "symmetry": "B2u (∥ b)", "relative_intensity": 10, "raman_active": false, "kinetic_energy": "O 73%, P 27%", "motion": "bends PO₄ groups"}, {"frequency_cm-1": 557, "symmetry": "B2g", "relative_intensity": null, "raman_active": true, "kinetic_energy": "O 77%, P 23%", "motion": "bends PO₄ groups"}, {"frequency_cm-1": 560, "symmetry": "B3g", "relative_intensity": null, "raman_active": true, "kinetic_energy": "O 74%, P 25%", "motion": "bends PO₄ groups"}, {"frequency_cm-1": 561, "symmetry": "B1u (∥ c)", "relative_intensity": 3, "raman_active": false, "kinetic_energy": "O 77%, P 23%", "motion": "bends PO₄ groups"}, {"frequency_cm-1": 563, "symmetry": "B1g", "relative_intensity": null, "raman_active": true, "kinetic_energy": "O 75%, P 25%", "motion": "bends PO₄ groups"}, {"frequency_cm-1": 563, "symmetry": "B3u (∥ a)", "relative_intensity": 0, "raman_active": false, "kinetic_energy": "O 80%, P 20%", "motion": "bends PO₄ groups"}, {"frequency_cm-1": 567, "symmetry": "Ag", "relative_intensity": null, "raman_active": true, "kinetic_energy": "O 79%, P 21%", "motion": "bends PO₄ groups"}, {"frequency_cm-1": 578, "symmetry": "B2g", "relative_intensity": null, "raman_active": true, "kinetic_energy": "O 83%, P 17%", "motion": "bends PO₄ groups"}, {"frequency_cm-1": 928, "symmetry": "Ag", "relative_intensity": null, "raman_active": true, "kinetic_energy": "O 98%", "motion": "stretches P–O symmetrically"}, {"frequency_cm-1": 928, "symmetry": "B3u (∥ a)", "relative_intensity": 0, "raman_active": false, "kinetic_energy": "O 99%", "motion": "stretches P–O symmetrically"}, {"frequency_cm-1": 928, "symmetry": "B2g", "relative_intensity": null, "raman_active": true, "kinetic_energy": "O 99%", "motion": "stretches P–O symmetrically"}, {"frequency_cm-1": 928, "symmetry": "B1u (∥ c)", "relative_intensity": 2, "raman_active": false, "kinetic_energy": "O 99%", "motion": "stretches P–O symmetrically"}, {"frequency_cm-1": 994, "symmetry": "Ag", "relative_intensity": null, "raman_active": true, "kinetic_energy": "O 56%, P 44%", "motion": "stretches P–O antisymmetrically"}, {"frequency_cm-1": 1000, "symmetry": "B1u (∥ c)", "relative_intensity": 74, "raman_active": false, "kinetic_energy": "O 56%, P 44%", "motion": "stretches P–O antisymmetrically"}, {"frequency_cm-1": 1000, "symmetry": "B3u (∥ a)", "relative_intensity": 71, "raman_active": false, "kinetic_energy": "O 56%, P 44%", "motion": "stretches P–O antisymmetrically"}, {"frequency_cm-1": 1006, "symmetry": "B2g", "relative_intensity": null, "raman_active": true, "kinetic_energy": "O 56%, P 44%", "motion": "stretches P–O antisymmetrically"}, {"frequency_cm-1": 1015, "symmetry": "B2u (∥ b)", "relative_intensity": 100, "raman_active": false, "kinetic_energy": "O 55%, P 45%", "motion": "stretches P–O antisymmetrically"}, {"frequency_cm-1": 1017, "symmetry": "B1g", "relative_intensity": null, "raman_active": true, "kinetic_energy": "O 55%, P 45%", "motion": "stretches P–O antisymmetrically"}, {"frequency_cm-1": 1018, "symmetry": "Au", "relative_intensity": null, "raman_active": false, "kinetic_energy": "O 56%, P 44%", "motion": "stretches P–O antisymmetrically"}, {"frequency_cm-1": 1018, "symmetry": "B3g", "relative_intensity": null, "raman_active": true, "kinetic_energy": "O 55%, P 44%", "motion": "stretches P–O antisymmetrically"}, {"frequency_cm-1": 1020, "symmetry": "Ag", "relative_intensity": null, "raman_active": true, "kinetic_energy": "O 56%, P 44%", "motion": "stretches P–O antisymmetrically"}, {"frequency_cm-1": 1021, "symmetry": "B1u (∥ c)", "relative_intensity": 19, "raman_active": false, "kinetic_energy": "O 56%, P 44%", "motion": "stretches P–O antisymmetrically"}, {"frequency_cm-1": 1050, "symmetry": "B2g", "relative_intensity": null, "raman_active": true, "kinetic_energy": "O 56%, P 44%", "motion": "stretches P–O antisymmetrically"}, {"frequency_cm-1": 1077, "symmetry": "B3u (∥ a)", "relative_intensity": 0, "raman_active": false, "kinetic_energy": "O 57%, P 43%", "motion": "stretches P–O antisymmetrically"}]}, "structure": {"cell": {"a": 7.713, "b": 5.661, "c": 10.004}, "sites": [["K", "4c", 0.1606, 0.25, 0.0853], ["Ba", "4c", 0.4902, 0.25, 0.8062], ["P", "4c", 0.2362, 0.25, 0.4178], ["O", "4c", 0.0354, 0.25, 0.4152], ["O", "4c", 0.3016, 0.25, 0.5645], ["O", "8d", 0.1966, 0.5261, 0.8467]], "relaxed_in": "r²SCAN", "starting_structure": "a measured one from the Crystallography Open Database"}, "ground_state": {"method": "r²SCAN", "program": "dft", "energy_above_hull_meV_per_atom": 0, "magnetic_order": "none"}, "notes_on_the_results": {"notes": ["The Born charges, as means over directions and each element's atoms, are 1.21 for K, 2.72 for Ba, 3.24 for P and −1.79 for O. A line's dipole needn't follow from the mean Born charges, since their principal values run from −2.75 to −1.21 for O."]}, "run_times": {"this_property": ["r²SCAN DFPT Γ-point phonons, permittivity and Born charges with their ground state (28 atoms, 24 k-points, further k-points of its own for the field's response): 64 s on 16 vCPUs (AMD EPYC)."]}}